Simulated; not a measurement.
{"formula": "Li2Sc2IrPdSn2", "space_group": "P-4m2", "property": "orbital make-up of the electronic states", "method": {"name": "r²SCAN, with Löwdin's projections of the states", "program": "our DFT code", "known_error": "In our tests on 61 crystals, our DFT code and VASP agreed within 0.05 eV on a centre and 1 point on a share nine times in ten, but another choice of orbitals often changes a share by 10 to 60% of itself, and typically moves a centre by 0.1 eV, or by 0.3 for an early metal's d and 0.7 for a metal's p."}, "notes": ["Our DFT code projects the states on free atoms' orbitals, made orthogonal by Löwdin's method, and our own script averages over energy, so counts and shares are approximate.", "A shell's centre is the mean energy of the middle 80% of its filled states, over all its element's atoms, and its marks are the means around their 10% and 90% points. Its count includes its share of the bonds, so a formally empty shell has one too.", "Energies are from the Fermi level, and states are counted down to −12 eV, or −17 for Sc 3d, Sn 5s and Sn 5p. A shell may have gaps between its marks, so its centre is a mean and needn't be a level. Weight in a distant band can pull a mark far out, and the centre too.", "Densities of states are of both spins, and are converged to about 5%, except beside narrow peaks and in dips. Those at the Fermi level are averaged over about 0.1 eV, so beside a steep edge they take in its tail.", "The rest of the states lies in shells that aren't named, such as most elements' outer s, or in no orbital, as between the atoms. Most metals' empty p shells aren't projected on, so their neighbours' counts and shares take in part of that weight.", "The d shell of Sc is wide enough to take in part of the neighbours' states, so its weight in the filled states and at the Fermi level can be too high.", "These states are calculated without spin–orbit coupling, which would split Ir 5d and Sn 5p."], "structure": {"cell": {"a": 4.577, "c": 6.483}, "sites": [["Li", "1a", 0, 0, 0], ["Li", "1c", 0.5, 0.5, 0.5], ["Sc", "2g", 0, 0.5, 0.2431], ["Ir", "1b", 0.5, 0.5, 0], ["Pd", "1d", 0, 0, 0.5], ["Sn", "2g", 0, 0.5, 0.7525]], "relaxed_in": "r²SCAN", "starting_structure": "a calculated one from the Open Quantum Materials Database"}, "values": {"filled_shells": {"Sc 3d": {"electrons_per_atom": 1.9, "centre_eV": -1.84, "lower_mark_eV": -5.1, "upper_mark_eV": -0.2}, "Ir 5d": {"electrons_per_atom": 8.2, "centre_eV": -2.49, "lower_mark_eV": -4.0, "upper_mark_eV": -0.9}, "Pd 4d": {"electrons_per_atom": 9.3, "centre_eV": -3.44, "lower_mark_eV": -4.3, "upper_mark_eV": -2.3}, "Sn 5s": {"electrons_per_atom": 1.4, "centre_eV": -7.97, "lower_mark_eV": -8.9, "upper_mark_eV": -3.9}, "Sn 5p": {"electrons_per_atom": 3.4, "centre_eV": -2.82, "lower_mark_eV": -4.8, "upper_mark_eV": -0.5}}, "states_at_the_fermi_level_per_eV_per_atom": 0.42, "mean_states_per_eV_per_atom_in_ranges_from_the_fermi_level": {"−1.5 to 0 eV": 0.55, "−0.3 to 0 eV": 0.5, "0 to 0.3 eV": 0.38, "0 to 1.5 eV": 0.13}, "shares_at_the_fermi_level_percent": {"Sc 3d": 48, "Sn 5p": 24, "Ir 5d": 14, "Pd 4d": 2, "Sn 5s": 1, "the rest": 10}, "states_at_the_fermi_level_per_eV_per_atom_of_its_element": {"Sc 3d": 0.81, "Ir 5d": 0.48, "Pd 4d": 0.082, "Sn 5s": 0.013, "Sn 5p": 0.4}}, "ground_state": {"method": "r²SCAN", "program": "our DFT code", "energy_above_hull_meV_per_atom": 0, "magnetic_order": "none"}, "notes_on_the_results": {"notes": ["Within 1.5 eV of the Fermi level the density of states, per eV and atom and averaged over about 0.1 eV, is highest (0.67) at −0.40 eV. Unaveraged, it is under 0.002, as in a gap or a very light band, from about +0.43 to +1.18 eV."]}, "run_times": {"this_property": ["Our DFT code, r²SCAN single point with density of states (8 atoms, 384 k-points, 1,960-point k-mesh for the density of states): 1.8 min on 4 vCPUs (Intel Xeon)."]}}